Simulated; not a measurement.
{"formula": "MoMn2GeN", "space_group": "P4/mbm", "property": "Bader charges", "method": {"name": "r²SCAN, with Bader's analysis of the density", "program": "our DFT code", "known_error": "In our tests on over 100 crystals, our DFT code's and VASP's mean charges of an element differed by 0.01 e in the median, and by about 0.3 e at most, in perchlorates, where our DFT code's match a calculation with all the electrons."}, "notes": ["A Bader charge is not an oxidation state: in a salt it's usually smaller, and in an alloy it also counts how the atoms share the space.", "Our own script averages the atoms' charges, and gives any maximum of the density on a bond between two like atoms of a non-metal or metalloid to those atoms.", "Electrons between the atoms, as in an electride, count as an atom's unless the density has a maximum there.", "The remaining notes are on the crystal's structure and ground state.", "r²SCAN can give a metal moments that are too large, or that the real one lacks, and can choose the wrong order."], "values": {"mean_charges_e": {"Mo": 0.78, "Mn": 0.76, "Ge": -0.69, "N": -1.61}, "mean_basin_volumes_Å3": {"Mo": 14.5, "Mn": 10.6, "Ge": 17.6, "N": 9.0}}, "structure": {"cell": {"a": 5.481, "c": 4.143}, "sites": [["Mo", "2a", 0, 0, 0], ["Mn", "4h", 0.2011, 0.7011, 0.5], ["Ge", "2d", 0, 0.5, 0], ["N", "2b", 0, 0, 0.5]], "relaxed_in": "r²SCAN", "starting_structure": "a calculated one, made by putting other elements into a structure from the Materials Project or the Crystallography Open Database and relaxing it with the learned potential PET-OMat"}, "ground_state": {"method": "r²SCAN", "program": "our DFT code", "energy_above_hull_meV_per_atom": 104, "magnetic_order": "antiferromagnetic"}, "run_times": {"this_property": ["Our DFT code, r²SCAN single point with Bader charges (20 atoms, 384 k-points, spin-polarised): 55 s on 16 vCPUs (AMD EPYC)."]}}